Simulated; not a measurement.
{"material": "amorphous Si₆₉La₂₁Al₁₀ oxynitride with 50% N", "nominal_atomic_percent": {"Al": 4.04, "La": 8.48, "N": 29.81, "O": 29.81, "Si": 27.87}, "how_its_cells_were_made": "The learned potential PET-MAD-S 1.6 cooled 6 melts of about 101 atoms (starting temperature 3700 to 4200 K) at 82 to 93 K/ps, with its pressure corrected to DFT's, to 45% of their starting temperature, and then to 300 K in a few ps. VASP, in r²SCAN+rVV10 without spin, then relaxed each glass's atoms and volume at 0 K. Springs kept the hot anions from pairing. So fast a quench leaves more disorder than a real glass has, and the composition may really crystallise or unmix.", "cell": "Number 6 of 6. One cell's values scatter about the glass's.", "atoms_in_the_cell": {"Al": 4, "La": 9, "N": 29, "O": 30, "Si": 27}, "structure": {"method": "A learned potential's quench, last relaxed in r²SCAN+rVV10 by our DFT code.", "cubic_cell_side_angstrom": 10.66, "positions_angstrom": {"Al": [[10.27, 8.65, 0.63], [1.13, 6.41, 6.42], [7.34, 0.9, 7.09], [6.88, 4.37, 3.51]], "La": [[3.07, 10.07, 9.46], [6.34, 8.49, 6.63], [9.73, 1.21, 0.16], [5.83, 3.72, 0.01], [2.95, 4.14, 5.03], [2.46, 10.36, 5.74], [9.11, 10.05, 4.18], [6.67, 7.59, 1.0], [1.67, 3.92, 0.43]], "N": [[5.09, 6.41, 5.93], [4.85, 9.84, 4.75], [2.67, 2.8, 2.49], [2.74, 5.78, 7.04], [2.5, 6.07, 9.59], [3.13, 10.52, 1.25], [6.88, 4.32, 5.33], [0.02, 7.09, 3.3], [9.54, 4.02, 6.65], [9.82, 4.86, 1.45], [4.48, 3.85, 7.2], [7.85, 5.99, 2.98], [8.44, 6.67, 5.83], [5.23, 1.8, 9.1], [7.17, 8.46, 4.08], [2.97, 1.44, 7.45], [7.31, 7.83, 8.95], [7.67, 5.47, 10.36], [7.06, 5.19, 7.63], [4.69, 5.92, 0.95], [2.64, 5.85, 3.07], [5.01, 4.25, 3.04], [10.63, 2.35, 2.12], [0.5, 7.4, 7.74], [0.99, 2.6, 4.83], [7.73, 3.12, 2.35], [5.63, 1.2, 6.54], [5.38, 1.6, 1.9], [9.72, 3.47, 9.67]], "O": [[10.47, 5.98, 9.89], [0.37, 9.94, 1.53], [4.18, 8.21, 10.26], [2.22, 8.66, 3.04], [1.75, 3.75, 8.2], [1.57, 1.65, 9.88], [1.54, 0.44, 3.45], [0.11, 1.87, 7.73], [0.98, 8.26, 10.26], [0.78, 5.16, 5.3], [3.69, 3.92, 9.76], [5.54, 10.35, 10.63], [5.02, 7.25, 3.17], [5.59, 9.52, 2.21], [4.29, 1.87, 4.35], [1.36, 9.95, 7.89], [7.16, 10.45, 8.65], [6.81, 1.13, 4.05], [2.22, 7.42, 5.25], [5.28, 6.11, 9.17], [7.89, 10.32, 6.03], [8.24, 0.41, 2.14], [3.81, 8.53, 7.07], [8.94, 9.54, 10.46], [8.22, 2.09, 7.91], [7.39, 1.62, 10.63], [9.12, 7.51, 1.27], [9.5, 4.02, 4.01], [0.18, 9.37, 5.73], [9.4, 9.46, 7.97]], "Si": [[9.3, 4.94, 10.42], [9.42, 3.5, 2.46], [0.16, 9.02, 7.33], [1.68, 7.16, 3.55], [4.3, 2.64, 2.84], [5.45, 0.79, 4.91], [5.73, 4.9, 6.52], [4.03, 6.62, 10.21], [6.96, 6.17, 8.98], [1.01, 6.93, 9.31], [10.54, 3.81, 5.25], [7.82, 6.95, 4.35], [9.56, 2.97, 8.03], [3.61, 7.06, 6.39], [4.58, 2.11, 7.57], [1.88, 10.02, 2.22], [3.13, 4.69, 8.35], [1.27, 2.1, 3.21], [8.16, 5.03, 6.31], [9.52, 6.32, 2.36], [4.24, 5.84, 2.56], [7.11, 1.53, 2.45], [1.64, 2.1, 8.3], [6.34, 0.8, 9.75], [4.76, 0.04, 1.4], [5.53, 8.75, 3.65], [8.26, 9.18, 9.04]]}}, "density": {"method": "The volume that VASP's r²SCAN+rVV10 gave after the learned potential's quench.", "known_error": "It was 4% from the measured density (root mean square) in 45 oxide glasses and dense films.", "g_per_cm3": 4.12}, "thermal_conductivity": {"method": "Calculated by the harmonic theory of Allen and Feldman, in r²SCAN+rVV10 without spin, by our plane-wave PAW DFT code. That relaxed the cell's atoms again at its volume, to 0.003 eV/Å, and found its force constants by perturbation theory, at 500 eV and Γ. They were interpolated to 4×4×4 wavevectors, with the long-ranged forces of the Born charges. A mode's diffusivity sums its couplings to the others by the heat flux, and we gave that sum's delta function a Gaussian's standard deviation of 1.5 meV, which is four spacings of the lower half of the modes. The modes have Bose–Einstein statistics, and the structure is frozen at every temperature. Anharmonicity, the long free paths of sound waves, any electrons' heat and a film's interfaces are left out.", "known_error": "It usually reads low, and it failed its check on films. For about 55 bulk oxide glasses at room temperature, it gave a median 0.8 of the measured value, and 0.65 to 1.1 for eight in ten. About a quarter of those were measured as diffusivities, which we multiplied by our own heat capacities. For 19 oxide and nitride films the median was 0.8 too, but that range was 0.5 to 1.6, and it predicted the changes between one laboratory's films no better than assuming none. In–Zn and In–Ga–Zn oxides read 0.45 to 0.75, and no oxide of Hf or Zr could be checked. Other temperatures are nearly unchecked, and the cold values can be much lower still, as Si₃N₄'s was at 100 K.", "at_300_k_w_per_m_k": 0.968, "along_x_y_and_z_at_300_k_w_per_m_k": [1.03, 0.921, 0.948], "by_temperature_w_per_m_k": {"100 K": 0.4, "150 K": 0.609, "200 K": 0.766, "250 K": 0.882, "300 K": 0.968, "400 K": 1.08, "500 K": 1.15, "600 K": 1.19}}, "dielectric_response": {"method": "Perturbation theory in r²SCAN+rVV10 by our DFT code, on a shifted 2×2×2 mesh, with the ions' part from the harmonic modes at Γ. One soft mode can dominate that part in a cell.", "known_error": "These weren't themselves checked against measurements. In 356 oxide cells both constants were a median 2% above those of a method in VASP, whose static constant erred by about 25% against measured oxides. That one was 1.6 to 1.8 times too high for five of nine films with much La or Zr, and only 0.4 to 0.6 of the four highest measured constants, those of Nb₂O₅, SrTa₂O₆, LaLuO₃ and a bismuth borate.", "electronic_dielectric_constant": 3.92, "static_dielectric_constant": 13.6, "mean_born_charges_e": {"Al": 2.81, "La": 4.09, "N": -2.46, "O": -2.15, "Si": 3.25}}, "run_times": ["r²SCAN+rVV10 relaxation, perturbation theory with a field and Allen–Feldman sums in our DFT code (99 atoms): 303 s on 16 vCPUs (AMD EPYC)."]}